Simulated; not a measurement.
{"formula": "SrNiO3", "space_group": "P6_3mc", "property": "dielectric response", "method": {"name": "r²SCAN+U (U = 2.4 eV on Ni) perturbation theory, at 0 K", "program": "dft", "known_error": "In our tests against measurements, in r²SCAN without a U, electronic permittivities over 5, in transition metals' compounds, were typically 16% too high (12 crystals), and static ones under 20 in those compounds were 13% off (10, mostly measured at room temperature)."}, "notes": ["The indices and the reflectance, at normal incidence, hold well below the gap and above the vibrations, and the polarisability is by Clausius and Mossotti's relation. A single permittivity is a mean over directions, and the single index and the reflectance follow from the mean electronic permittivity. The principal indices are listed lowest first, and the birefringence is their spread.", "Tensors have x along a and y in the plane of a and b, and a Born tensor is that of the atom at its site's listed position, with a row for each direction of the field.", "The listed frequencies are harmonic, at Γ and transverse, with each degenerate set given once. Stability away from Γ wasn't calculated.", "The static permittivity is for a cell that keeps its shape, so it leaves out any part from a piezoelectric strain.", "The remaining notes are on the crystal's structure and ground state.", "In a compound of low-spin Fe, Co or Ni without moments, the gap in r²SCAN+U can be too wide as well as too narrow."], "caution": "Some of these results are doubtful; see the notes after them.", "structure": {"cell": {"a": 5.386, "c": 4.765}, "sites": [["Sr", "2b", "1/3", "2/3", 0], ["Ni", "2a", 0, 0, 0.1888], ["O", "6c", 0.1532, 0.8468, 0.4371]], "relaxed_in": "r²SCAN+U (U = 2.4 eV on Ni)", "starting_structure": "a calculated one from the Alexandria database"}, "values": {"static_permittivity": 19.8, "electronic_permittivity": 5.57, "ionic_permittivity": 14.2, "refractive_index": 2.36, "principal_refractive_indices": [2.107, 2.107, 2.801], "birefringence": 0.695, "reflectance_below_the_gap": 0.164, "electronic_polarisability_Å3_per_formula_unit": 8.63, "static_permittivity_tensor": [[12.2, 0, 0], [0, 12.2, 0], [0, 0, 35.0]], "electronic_permittivity_tensor": [[4.44, 0, 0], [0, 4.44, 0], [0, 0, 7.85]], "born_charges_e": [{"site": "Sr", "mean": 2.85, "tensor": [[2.97, 0, 0], [0, 2.97, 0], [0, 0, 2.6]]}, {"site": "Ni", "mean": 2.41, "tensor": [[1.14, 0, 0], [0, 1.14, 0], [0, 0, 4.94]]}, {"site": "O", "mean": -1.75, "tensor": [[-1.64, 0.47, 0.12], [0.47, -1.1, -0.07], [0.1, -0.06, -2.51]]}], "infrared_active_frequencies_cm-1": [72, 151, 433, 453, 498, 635, 666], "permittivity_that_each_adds": [7.34, 4.72, 0.01, 0.0, 1.7, 0.45, 0.0], "other_optical_frequencies_cm-1": [105, 123, 142, 302, 318, 348, 472, 505, 549, 558, 678], "highest_polar_longitudinal_frequency_cm-1": 686}, "ground_state": {"method": "r²SCAN+U", "program": "dft", "energy_above_hull_meV_per_atom": 16, "magnetic_order": "none"}, "notes_on_the_results": {"notes": ["Of the 14.2 that the ions add to the mean permittivity, 7.34 comes from the vibration at 72 cm⁻¹ (kinetic energy 55% Sr, 25% Ni and 20% O), 4.72 from that at 151 cm⁻¹ (55% Sr, 24% Ni and 21% O) and 1.70 from that at 498 cm⁻¹ (55% O and 45% Ni). The polar vibrations' mean frequency, weighted by what each adds and taken over inverse squares, is 93 cm⁻¹.", "The lowest optical vibration's kinetic energy is 55% Sr, 25% Ni and 20% O, and the highest one's 61% O and 39% Ni.", "The stiffness against its softest strain is too small, or too uncertain, to tell whether the structure is mechanically stable.", "The remaining notes are on the crystal's structure and ground state.", "The crystal lies 16 meV per atom above another structure of this formula, one from our own calculations in space group Pnma."]}, "run_times": {"this_property": ["r²SCAN+U DFPT Γ-point phonons, permittivity and Born charges with their ground state (10 atoms, 150 k-points, 6×6×6 k-mesh for the field's response in a reduced basis, 10×10×10 k-mesh for the sum of the electric susceptibility): 4.0 min on 16 vCPUs (AMD EPYC)."]}}